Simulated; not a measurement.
{"formula": "Sb2S3", "space_group": "R-3m", "property": "band gap", "method": {"name": "HSE06, without phonons or spin–orbit coupling, but for the values that name the coupling", "program": "dft"}, "notes": ["The change that spin–orbit coupling makes to the gap is from HSE06 made self-consistent with it.", "In our tests on 16 gaps under 4 eV, HSE06 with the coupling was 0.2 eV narrower than measured on average, and it can be 1 eV narrower in an ionic crystal."], "caution": "The crystal's structure or ground state is in some doubt; see the notes after the results.", "structure": {"cell": {"a": 3.891, "c": 27.869}, "sites": [["Sb", "6c", 0, 0, 0.3983], ["S", "3a", 0, 0, 0], ["S", "6c", 0, 0, 0.2172]], "relaxed_in": "r²SCAN+rVV10", "starting_structure": "a calculated one from the Alexandria database"}, "values": {"band_gap_eV": 0.78, "gap_type": "direct", "valence_top_at": "Γ", "conduction_bottom_at": "Γ", "least_direct_gap_eV": 0.78, "band_gap_with_spin_orbit_eV": 0.68, "least_direct_gap_with_spin_orbit_eV": 0.68}, "measured": ["Measured on Sb2S3 (stibnite, orthorhombic, Pnma): band gap 1.71 eV (powder, UV-vis reflectance).", "Measured on Sb2S3 (Pnma): band gap 1.7 eV (0 K).", "Measured on Sb2S3 (orthorhombic, Pnma): band gap 1.72 eV (298 K, direct).", "Measured on Sb2S3 (Pnma): smallest direct gap 1.72 eV (single crystal, direct, optical absorption).", "Measured on Sb2S3 (Pnma): smallest direct gap 1.72 eV (single crystal, optical absorption)."], "ground_state": {"method": "r²SCAN+rVV10", "program": "dft", "energy_above_hull_meV_per_atom": 76, "band_gap_eV": 0.54, "band_gap_with_spin_orbit_eV": 0.45, "magnetic_order": "none"}, "notes_on_the_results": {"notes": ["The remaining notes are on the crystal's structure and ground state.", "The crystal lies 76 meV per atom above another structure of this formula, one from the Materials Project in space group Pnma, whose strongest bonds, judged by their lengths, form chains."], "on_the_method": {"known_error": "In our tests on 27 semiconductors to which it gave under 1 eV, HSE06 missed the measured gap by 0.2 eV on average."}}, "run_times": {"this_property": ["HSE06 single point with band energies (5 atoms, 121 k-points, bands at 5 k-points): 13 s on 16 vCPUs (AMD EPYC).", "HSE06 single point (5 atoms, 49 k-points): 8 s on 16 vCPUs (AMD EPYC).", "HSE06+SOC single point (5 atoms, 49 k-points): 15 s on 16 vCPUs (AMD EPYC).", "Together these used 9.6 vCPU-minutes."]}}